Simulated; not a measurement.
{"formula": "Cs2PtHgH6", "space_group": "P-3m1", "property": "Bader charges", "method": {"name": "r²SCAN, with Bader's analysis of the density", "program": "our DFT code", "known_error": "In our tests on over 100 crystals, our DFT code's and VASP's mean charges of an element differed by 0.01 e in the median, and by about 0.3 e at most, in perchlorates, where our DFT code's match a calculation with all the electrons."}, "notes": ["A Bader charge is not an oxidation state: in a salt it's usually smaller, and in an alloy it also counts how the atoms share the space.", "Our own script averages the atoms' charges, and gives any maximum of the density on a bond between two like atoms of a non-metal or metalloid to those atoms.", "The values leave out spin–orbit coupling.", "The remaining notes are on the crystal's structure and ground state.", "The gap in r²SCAN is typically 20 to 30% too narrow, by our tests.", "With spin–orbit coupling a gap in r²SCAN is usually too narrow, so it needn't be nearer the real one than the gap without."], "structure": {"cell": {"a": 6.03, "c": 8.072}, "sites": [["Cs", "2d", "1/3", "2/3", 0.1859], ["Pt", "1a", 0, 0, 0], ["Hg", "1b", 0, 0, 0.5], ["H", "6i", 0.1284, 0.8716, 0.8828]], "relaxed_in": "r²SCAN", "starting_structure": "a calculated one from the Alexandria database"}, "values": {"mean_charges_e": {"Cs": 0.83, "Pt": 0.12, "Hg": -0.04, "H": -0.29}, "mean_basin_volumes_Å3": {"Cs": 40.5, "Pt": 20.9, "Hg": 49.7, "H": 10.6}}, "ground_state": {"method": "r²SCAN", "program": "our DFT code", "energy_above_hull_meV_per_atom": 74, "magnetic_order": "none"}, "notes_on_the_results": {"notes": ["The basins leave out 15% of the cell, where the density is under 0.001 electrons per bohr³."]}, "run_times": {"this_property": ["Our DFT code, r²SCAN single point with Bader charges (10 atoms, 144 k-points): 20 s on 4 vCPUs (Intel Xeon)."]}}